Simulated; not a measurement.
{"formula": "Y3Sc2Al3O12", "space_group": "Ia-3d", "property": "the gap and the moments in a hybrid functional", "method": {"name": "a hybrid functional, starting from the crystal as relaxed in r²SCAN", "program": "dft", "settings": {"hybrid": "PBE0"}, "run_in": "PBE0", "as_run": ["The DFT code calculated the crystal as relaxed in r²SCAN, with no atom moved, in PBE0, which has 25% exact exchange at every range, with the rest of exchange and correlation from PBE."], "in_general": "Bands and any moments are made self-consistent in the hybrid from the ground state's magnetic order, with atoms held and without spin–orbit coupling. The less a crystal screens, the more exact exchange it needs. In our tests against 125 nonmagnetic solids' measured gaps, HSE06 was mostly nearer where PBE0 gave under 5 eV, which averaged 0.5 too wide. PBE0 was nearer above. Beyond 6.5 eV both fell short. The DFT code gives the levels and the moments, and our own scripts find the band edges among them."}, "notes": ["The DFT code calculated the crystal as relaxed in r²SCAN, with no atom moved, in PBE0, which has 25% exact exchange at every range, with the rest of exchange and correlation from PBE."], "structure": {"cell": {"a": 12.333}, "sites": [["Y", "24c", 0.125, 0, 0.25], ["Sc", "16a", 0, 0, 0], ["Al", "24d", 0.375, 0, 0.25], ["O", "96h", 0.0315, 0.0568, 0.6568]], "relaxed_in": "r²SCAN", "starting_structure": "a calculated one from the Materials Project"}, "values": {"band_gap_by_PBE0_in_eV": 6.86}, "notes_on_the_results": {"notes": ["Band gap (PBE0): 6.86 eV, direct, at Γ. r²SCAN's own gap is 4.96 eV, and direct."]}, "run_times": {"this_calculation": ["PBE0 single point with band energies (80 atoms, 2×2×2 k-mesh, bands at 1 k-point): 46 s on 32 vCPUs (AMD EPYC)."]}}